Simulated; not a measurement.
{"formula": "K2HI", "space_group": "Pnma", "property": "phonon spectrum", "method": {"name": "harmonic phonons by finite displacements in r²SCAN+rVV10", "program": "The DFT code for the forces and phonopy 4.13 for the interpolation, with our own scripts for the force constants and sums", "known_error": "In our tests of r²SCAN on insulators without moments, the highest optical frequency at Γ, without any longitudinal shift, was typically 1.3% from the measured one (91 crystals) and the entropy at 298 K 1.2% (62), with nine in ten within about 6 and 4%, but one soft polar mode was 30% too low."}, "notes": ["The force constants are from frozen waves at 8 distinct wavevectors, on a superlattice that is at least 9 Å across.", "The LO–TO splitting is from Born charges and ε∞ found by perturbation theory with r²SCAN.", "The optical frequencies at Γ are without the shift of the longitudinal modes.", "On a superlattice under 10 Å across the displacements may be off by 5% or more, since it has few of the long waves on which they rest.", "The sums over the modes are given whether or not the crystal survives to each temperature, and leave out anharmonicity and thermal expansion.", "An instability between the calculated wavevectors could be missed, as could a weak one to a uniform strain.", "The Debye temperature is that of a Debye spectrum with the same mean frequency, and can lie far from the usual one, which rests on the sound waves.", "The dispersion's lines are in the reciprocal axes of the conventional cell, and run from Γ up to the wave that doubles the primitive cell. A point with * is interpolated, which is least sure for the lowest branches, and can make a real mode imaginary. At ζ = 0 the longitudinal modes have their shift for that direction. On a superlattice under 10 Å across, a low mode with * can be off by half or more, as one was in our test of HfVGe.", "Wavevectors q are in the reciprocal axes of the conventional cell.", "The values leave out spin–orbit coupling.", "The remaining notes are on the crystal's structure and ground state.", "The gap in r²SCAN+rVV10 is typically 20 to 30% too narrow, by our tests."], "structure": {"cell": {"a": 7.62, "b": 4.789, "c": 14.075}, "sites": [["K", "4c", 0.1417, 0.25, 0.2428], ["K", "4c", 0.1816, 0.25, 0.5297], ["H", "4c", 0.4142, 0.25, 0.1108], ["I", "4c", 0.1176, 0.25, 0.8698]], "relaxed_in": "r²SCAN+rVV10", "starting_structure": "a calculated one from the Alexandria database"}, "values": {"has_imaginary_modes": false, "highest_frequency_cm-1": 743, "optical_frequencies_at_gamma_cm-1": [35, 36, 38, 45, 48, 54, 55, 61, 63, 70, 73, 77, 79, 79, 80, 85, 86, 96, 97, 98, 99, 105, 105, 110, 115, 116, 118, 119, 121, 126, 136, 147, 153, 549, 553, 562, 563, 566, 569, 575, 605, 662, 687, 703, 711], "highest_longitudinal_frequency_at_gamma_cm-1": 743, "frequencies_at_zone_boundary_cm-1": {"q = (0, 0, 1/2)": [22, 22, 23, 23, 26, 26, 51, 51, 55, 55, 60, 60, 73, 73, 78, 78, 82, 82, 91, 91, 97, 97, 98, 98, 101, 101, 110, 110, 119, 119, 123, 123, 130, 130, 152, 152, 551, 551, 564, 564, 573, 573, 608, 608, 693, 693, 722, 722], "q = (1/2, 0, 1/2)": [30, 30, 34, 34, 45, 45, 46, 46, 51, 51, 52, 52, 73, 73, 74, 74, 86, 86, 86, 86, 100, 100, 104, 104, 110, 110, 112, 112, 121, 121, 121, 121, 134, 134, 136, 136, 552, 552, 565, 565, 579, 579, 603, 603, 692, 692, 729, 729], "q = (1/2, 0, 0)": [32, 32, 34, 34, 42, 42, 49, 49, 51, 51, 54, 54, 72, 72, 72, 72, 77, 77, 91, 91, 101, 101, 109, 109, 112, 112, 113, 113, 114, 114, 123, 123, 134, 134, 137, 137, 552, 552, 565, 565, 573, 573, 626, 626, 669, 669, 735, 735], "q = (1/2, 1/2, 0)": [36, 36, 36, 36, 51, 51, 51, 51, 61, 61, 61, 61, 80, 80, 80, 80, 88, 88, 88, 88, 100, 100, 100, 100, 120, 120, 120, 120, 124, 124, 124, 124, 137, 137, 137, 137, 556, 556, 556, 556, 637, 637, 637, 637, 663, 663, 663, 663], "q = (1/2, 1/2, 1/2)": [37, 37, 37, 37, 52, 52, 52, 52, 60, 60, 60, 60, 80, 80, 80, 80, 89, 89, 89, 89, 99, 99, 99, 99, 121, 121, 121, 121, 125, 125, 125, 125, 136, 136, 136, 136, 558, 558, 558, 558, 633, 633, 633, 633, 665, 665, 665, 665], "q = (0, 1/2, 0)": [37, 37, 47, 47, 50, 50, 55, 55, 57, 57, 69, 69, 75, 75, 80, 80, 83, 83, 90, 90, 92, 92, 103, 103, 109, 109, 116, 116, 124, 124, 133, 133, 135, 135, 142, 142, 559, 559, 560, 560, 634, 634, 644, 644, 659, 659, 691, 691], "q = (0, 1/2, 1/2)": [38, 38, 48, 48, 51, 51, 54, 54, 57, 57, 69, 69, 70, 70, 81, 81, 84, 84, 92, 92, 93, 93, 102, 102, 109, 109, 116, 116, 126, 126, 131, 131, 133, 133, 142, 142, 556, 556, 561, 561, 633, 633, 642, 642, 674, 674, 681, 681]}, "dispersion_cm-1": {"(ζ, 0, 0)": {"ζ = 0": [0, 0, 0, 35, 36, 37, 45, 48, 54, 55, 61, 63, 73, 77, 77, 79, 79, 80, 85, 86, 96, 97, 98, 99, 105, 106, 110, 115, 116, 119, 121, 126, 129, 136, 147, 153, 549, 553, 562, 563, 566, 569, 605, 660, 662, 687, 703, 743], "ζ = 1/4*": [20, 22, 27, 33, 36, 41, 48, 48, 51, 54, 57, 60, 73, 73, 76, 77, 78, 79, 87, 88, 99, 101, 103, 103, 106, 108, 113, 114, 115, 118, 119, 126, 132, 133, 143, 147, 550, 553, 563, 566, 567, 572, 610, 648, 661, 681, 719, 741], "ζ = 1/2": [32, 32, 34, 34, 42, 42, 49, 49, 51, 51, 54, 54, 72, 72, 72, 72, 77, 77, 91, 91, 101, 101, 109, 109, 112, 112, 113, 113, 114, 114, 123, 123, 134, 134, 137, 137, 552, 552, 565, 565, 573, 573, 626, 626, 669, 669, 735, 735]}, "(0, ζ, 0)": {"ζ = 0": [0, 0, 0, 35, 36, 37, 45, 48, 54, 55, 61, 63, 70, 73, 77, 79, 80, 81, 85, 86, 96, 97, 98, 99, 105, 105, 110, 115, 118, 119, 121, 126, 129, 136, 147, 153, 553, 562, 563, 566, 569, 575, 605, 658, 662, 687, 703, 711], "ζ = 1/4*": [26, 33, 34, 35, 44, 47, 48, 54, 56, 61, 62, 63, 71, 73, 78, 78, 80, 86, 89, 91, 95, 97, 103, 108, 110, 111, 111, 112, 115, 121, 122, 132, 133, 133, 144, 147, 550, 551, 565, 566, 613, 615, 627, 652, 654, 680, 690, 692], "ζ = 1/2": [37, 37, 47, 47, 50, 50, 55, 55, 57, 57, 69, 69, 75, 75, 80, 80, 83, 83, 90, 90, 92, 92, 103, 103, 109, 109, 116, 116, 124, 124, 133, 133, 135, 135, 142, 142, 559, 559, 560, 560, 634, 634, 644, 644, 659, 659, 691, 691]}, "(0, 0, ζ)": {"ζ = 0": [0, 0, 0, 35, 36, 37, 45, 48, 54, 55, 61, 63, 70, 77, 79, 79, 80, 85, 86, 87, 96, 97, 98, 99, 105, 105, 110, 115, 116, 118, 119, 121, 126, 136, 151, 153, 549, 553, 562, 566, 569, 575, 605, 613, 687, 703, 711, 729], "ζ = 1/4*": [11, 12, 14, 31, 33, 33, 47, 50, 54, 57, 59, 62, 71, 76, 77, 78, 81, 84, 86, 91, 94, 98, 98, 99, 102, 104, 110, 112, 117, 120, 120, 124, 125, 134, 151, 153, 550, 552, 563, 565, 570, 574, 606, 611, 688, 699, 716, 727], "ζ = 1/2": [22, 22, 23, 23, 26, 26, 51, 51, 55, 55, 60, 60, 73, 73, 78, 78, 82, 82, 91, 91, 97, 97, 98, 98, 101, 101, 110, 110, 119, 119, 123, 123, 130, 130, 152, 152, 551, 551, 564, 564, 573, 573, 608, 608, 693, 693, 722, 722]}}, "density_of_states": {"bin_width_cm-1": 40, "percent_of_modes": [8, 24, 28, 16, 0, 0, 0, 0, 0, 0, 0, 0, 0, 5, 5, 6, 5, 4, 1]}, "mean_frequency_cm-1": 220, "mean_frequency_by_element_cm-1": {"K": 103, "H": 617, "I": 57}, "debye_temperature_of_the_mean_frequency_K": 422, "widest_gap_cm-1": 396, "branch_groups": [{"branches": 36, "range_cm-1": [0, 153], "kinetic_energy_percent": {"K": 66, "I": 33}}, {"branches": 12, "range_cm-1": [549, 743], "kinetic_energy_percent": {"H": 99}}], "zero_point_energy_meV_per_atom": 40.9, "vibrational_free_energy_meV_per_atom": {"50 K": 39, "100 K": 33, "200 K": 7, "298 K": -28, "600 K": -175, "1000 K": -428}, "vibrational_entropy_J_per_K_mol_atoms": {"50 K": 7.9, "100 K": 17.8, "200 K": 30.2, "298 K": 38.4, "600 K": 54.3, "1000 K": 66.7}, "isochoric_heat_capacity_J_per_K_mol_atoms": {"50 K": 11.5, "100 K": 16.3, "200 K": 19.5, "298 K": 21.5, "600 K": 23.8, "1000 K": 24.5}, "isochoric_specific_heat_at_298_K_J_per_g_K": 0.417, "mean_on_site_force_constant_N_per_m": {"K": 28, "H": 23, "I": 29}, "rms_displacement_along_one_axis_at_298_K_Å": {"K": 0.177, "H": 0.21, "I": 0.171}, "rms_displacement_along_one_axis_at_0_K_Å": {"K": 0.07, "H": 0.169, "I": 0.053}, "rms_displacement_by_axis_at_298_K_Å": {"K": {"a": 0.175, "b": 0.171, "c": 0.184}, "H": {"a": 0.208, "b": 0.216, "c": 0.205}, "I": {"a": 0.17, "b": 0.152, "c": 0.19}}}, "ground_state": {"method": "r²SCAN+rVV10", "program": "dft", "energy_above_hull_meV_per_atom": 20, "magnetic_order": "none"}, "notes_on_the_results": {"notes": ["The zone's boundary is listed only where a wave doubles the cell. The softest mode there has 68% of its kinetic energy on I and 31% on K, and moves the atoms mostly along a. I moves furthest."]}, "run_times": {"this_property": ["r²SCAN+rVV10 single point (16 atoms, 32 k-points): 21 s on 4 vCPUs (Intel Xeon).", "r²SCAN+rVV10 single point, 65 runs: from 7 s (16 atoms, 32 k-points) to 66 s (32 atoms, 16 k-points) on 16 vCPUs, summing to 23 min.", "r²SCAN DFPT permittivity and Born charges with their ground state (16 atoms, 24 k-points, further k-points of its own for the field's response): 28 s on 16 vCPUs (Intel Xeon).", "phonopy, phonon spectrum and thermal properties from given force constants (16 atoms): 2 s on 4 vCPUs (AMD EPYC).", "phonopy, phonon density of states from given force constants (16 atoms): 2 s on 4 vCPUs (AMD EPYC).", "phonopy, phonon dispersion from given force constants (16 atoms): 2 s on 4 vCPUs (AMD EPYC).", "Together these used 6.2 vCPU-hours."]}}